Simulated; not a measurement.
{"formula": "Rb2CrF6", "space_group": "Fm-3m", "property": "magnetocrystalline anisotropy and orbital moments", "method": {"name": "r²SCAN with spin–orbit coupling, by second variation with a local stand-in for r²SCAN's exchange–correlation kernel in the spins' response", "program": "dft", "known_error": "Our tests hardly cover such a crystal, and so don't give its error."}, "notes": ["These values belong to the calculated collinear order, which may well not be the real one, and another order would have others.", "The finest k-mesh has 784 points, with 92 empty bands and a smearing of 0.05 eV.", "By its cubic symmetry the crystal has no anisotropy of second order.", "The remaining notes are on the crystal's structure and ground state.", "A real form can lie above another if it is made at high pressure or temperature. DFT can also misrank two forms, as r²SCAN puts rutile above anatase, and hcp Co above bcc.", "In our tests on five chlorides and bromides, the gap in r²SCAN with a U was up to 1.5 eV too narrow. We have tested no fluoride, whose gap may be several eV too narrow.", "r²SCAN+U can choose the wrong magnetic order, or give one to a crystal that really has none."], "caution": "Some of these results are doubtful; see the notes after them.", "values": {"anisotropy_constant_MJ_per_m3": null}, "structure": {"cell": {"a": 8.49}, "sites": [["Rb", "8c", 0.25, 0.25, 0.25], ["Cr", "4a", 0, 0, 0], ["F", "24e", 0.2153, 0, 0]], "relaxed_in": "r²SCAN+U (U = 1 eV on Cr)", "starting_structure": "a calculated one from the Materials Project"}, "ground_state": {"method": "r²SCAN+U", "program": "dft", "energy_above_hull_meV_per_atom": 8, "magnetic_order": "ferromagnetic", "kind_of_order_is_decided_in_this_method": false}, "notes_on_the_results": {"notes": ["The cell in which it was calculated lacks the crystal's cubic symmetry, so the constant below is only that cell's error, and isn't given as a value.", "These values may be far off, even in sign, since it is an insulator whose Cr has 2 of one spin's d orbitals, and none of the other's, over 80% full.", "Spin–orbit coupling is added to the collinear state by second variation. In r²SCAN the spin moments within atomic spheres are Cr 1.61 μB. This calculation leaves out the U, so its moments and gap differ from the ground state's. The net spin moment gives μ₀M = 0.15 T. Without spin–orbit coupling, and on a rough k-mesh, the gap is about 0.8 eV.", "The spins come out lying in the plane at right angles to [1 1 −1]. Along [1 1 −1] they cost 0.290 meV per magnetic atom more, so K = −0.304 MJ/m³. In our tests on insulators semilocal functionals have missed by as much as this K, so which direction is easiest is in some doubt. The order has less symmetry than the crystal, and these directions are for one of its domains.", "In meV per magnetic atom, the energy along [1 −1 0] less that along [1 1 −1] is made of −0.290 from spin–orbit coupling in second variation and +0.000 from the dipolar fields of every atom's moment, an anion's too (without a sample's shape). Half the change in each element's spin–orbit energy is Rb +0.012, Cr −0.257, F −0.041. That splits what two elements cause together equally between them, and would add up to the first part if second order were exact.", "Orbital moments within atomic spheres, in second variation, with the spins along [1 1 −1] and then along [1 −1 0], and positive where parallel to the atom's spin: Cr −0.020 and −0.046 μB.", "The anisotropy field 2|K|/M would be 5.0 T, but no field, magnetic hardness or energy product is given as a value where μ₀M is under 0.2 T.", "The remaining notes are on the crystal's structure and ground state.", "The crystal lies 8 meV per atom above another structure of this formula, one from OQMD in space group P-3m1.", "The magnetic order is undecided, since the lowest states are too close to rank with confidence."]}, "run_times": {"this_property": ["r²SCAN single point with force-theorem magnetic anisotropy, 2 runs (9 atoms, spin-polarised): 24 s (4×4×4 k-mesh) and 26 s (98 k-points) on 4 vCPUs (AMD EPYC).", "r²SCAN single point with force-theorem magnetic anisotropy (9 atoms, 98 k-points, 784-point k-mesh for the non-self-consistent bands, spin-polarised): 21 s on 16 vCPUs (AMD EPYC).", "pymatgen, Ewald sums of magnetic dipoles: 1 s on 4 vCPUs (AMD EPYC).", "Together these used 9.0 vCPU-minutes."]}}